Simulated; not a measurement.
{"material": "amorphous SiO₂/largely crystalline HfO₂ with an oxide layer of 75% Mg and 25% La", "family": "dipole layers between amorphous silica and largely crystalline hafnia", "design": {"dopant": "La", "codopant": "Mg", "share": 75}, "added_cations_1e14_per_cm2": {"La": 1.81, "Mg": 5.44}, "method": "Learned potentials made this structure. NEP89 quenched the two films, and PET-MAD relaxed them, and then, with every mass set to 25 u, melted the middle of the stack at 5000 K, held it at 3200 K for 4.5 ps, cooled it to 1400 K in 9 ps and then to 100 K, and relaxed it. r²SCAN at 500 eV (PAW, Γ point, dipole correction) then relaxed it for up to 12 steps, towards 0.12 eV/Å. Atoms tagged 0 stayed where the potentials put them, and those tagged 2 moved as one body. The undoped stacks' and crystalline oxides' values were calculated beforehand in the DFT code, with the same PAW files. A threshold shift is the vacuum step of a blank, which is the same stack with a layer of HfO₂, less this stack's.", "check_against_measurements": "This method missed its check: for six elements, differences between mean shifts were 0.32 V off, where 0.25 was allowed and predicting no change gives 0.44. That supports a large change's direction, and not its size. The other quantities are unchecked.", "limits": "There is no silicon channel, gate metal or fixed charge, and the layer was put at the interface by hand. The potentials have no explicit long-range electrostatics. PET-MAD's energies favour large dipoles more than r²SCAN's do, so it probably exaggerates differences between layers. The slab's free faces can set its gap. The melt's height is fixed by an assumed volume for each oxide, which the added thickness mostly repeats.", "note": "This is one small glass. Its step scatters from glass to glass by 0.6 to 1.2 V, depending on the layer, so only the mean of many is a prediction. A state's shares are as the DFT code divides it among the atoms, and another division would give other shares.", "zero_of_the_shifts": "The blank only adds HfO₂ to HfO₂, which should shift nothing, yet its vacuum step lies 0.26 ± 0.05 V from that of the stack with no layer, for an unknown cause. So the zero of these shifts is unsure by about that much, and those from the blank were mostly more negative than the measured ones.", "threshold_shift_of_all_cells_V": {"mean": -0.414, "standard_error": 0.083, "cells": 127, "mean_from_the_stack_with_no_layer": -0.152}, "r2SCAN": {"vacuum_step_hafnia_less_silica_eV": -0.287, "slab_gap_eV": 4.155, "highest_filled_state_shares": {"O": 0.95, "Si": 0.0, "Hf": 0.05, "Mg": 0.0, "La": 0.0}, "lowest_empty_state_shares": {"O": 0.56, "Si": 0.11, "Hf": 0.02, "Mg": 0.08, "La": 0.22}, "threshold_shift_V": -1.408, "largest_force_left_eV_per_angstrom": 0.762, "dopants": {"La": {"effective_coordination_number": 4.55, "oxygen_bond_angstrom": 2.336, "share_of_its_oxygens_on_Si": 0.4, "share_of_its_oxygens_on_Hf": 0.6}, "Mg": {"effective_coordination_number": 3.84, "oxygen_bond_angstrom": 2.014, "share_of_its_oxygens_on_Si": 0.8, "share_of_its_oxygens_on_Hf": 0.35}}, "Si_O_Si_bridges": 41, "oxygens_on_one_Si": 14, "O_O_bonds": 0}, "structure_from_the_learned_potentials": {"cell_angstrom": [10.5, 10.5, 28.0], "elements": "O O O O O Si Si O O O O O O O Si O O Si O O O Si Si Si Si O O Si O O O Si O Si O O O O O O O Si O O O Si O Si O O Si Si O O Si O Si O O Si Si O O O Si O Si O O Si O Si O O O O Hf Hf O Hf Hf O O O O O O O O Hf O O Hf Hf O Hf O Hf Hf O O O Hf O Hf Hf O Hf O Hf O O O O Hf O Hf Hf O Hf O Hf O Hf O O O O O O O O O O O O O O O Hf Hf Hf O O O Mg Mg O O O Mg La Mg O O O O Mg Mg O La", "tags": "00010000110000011110000101110100111110010010011010111110110100111001111021121221221111122221212221111121122211212212122211121112221211222121211211111111111111111", "positions_angstrom": [[8.595, 2.858, 5.129], [7.49, 2.323, 7.439], [4.572, 2.184, 7.723], [4.518, 6.413, 12.118], [8.938, 7.068, 8.38], [7.246, 3.088, 6.03], [4.482, 1.883, 6.134], [7.182, 4.684, 6.312], [5.847, 1.72, 12.899], [3.948, 8.136, 10.388], [0.291, 10.341, 7.793], [3.583, 8.041, 5.677], [9.866, 8.601, 6.087], [5.073, 6.066, 6.241], [10.054, 2.414, 5.731], [7.739, 3.319, 11.789], [1.958, 5.674, 12.157], [4.58, 1.73, 9.331], [3.277, 2.234, 10.13], [5.875, 2.416, 5.45], [7.478, 7.368, 6.279], [3.532, 6.531, 6.281], [8.811, 2.454, 8.361], [4.174, 8.064, 12.126], [6.568, 6.095, 6.816], [8.87, 3.687, 9.39], [4.465, 0.087, 9.592], [2.863, 2.567, 11.683], [2.935, 6.519, 7.802], [3.57, 5.072, 9.695], [10.207, 0.818, 5.393], [3.209, 9.513, 6.265], [3.903, 3.79, 12.134], [0.596, 9.002, 11.089], [0.517, 9.654, 12.543], [1.345, 2.992, 11.88], [8.977, 1.135, 9.244], [2.65, 5.409, 5.467], [6.499, 6.269, 8.437], [5.941, 2.158, 10.147], [4.184, 0.282, 5.889], [2.167, 3.931, 6.008], [0.988, 5.563, 9.573], [8.343, 9.506, 7.906], [10.048, 2.59, 7.341], [7.706, 6.838, 9.44], [3.001, 1.34, 12.785], [9.527, 10.202, 8.803], [7.75, 5.665, 10.542], [0.786, 3.398, 5.305], [3.433, 5.226, 12.638], [10.376, 9.943, 14.029], [9.822, 9.405, 10.156], [1.902, 9.562, 10.256], [0.716, 5.826, 11.149], [2.064, 4.099, 7.643], [3.328, 9.42, 9.484], [3.069, 8.356, 13.216], [1.741, 9.798, 5.669], [8.61, 4.32, 10.844], [8.673, 8.107, 7.111], [3.147, 9.31, 7.867], [0.394, 7.412, 11.254], [5.356, 9.152, 12.358], [2.105, 4.803, 15.291], [3.262, 2.797, 5.604], [2.335, 5.307, 8.713], [6.969, 8.023, 10.153], [7.7, 0.656, 11.632], [6.759, 1.959, 11.585], [2.506, 4.666, 16.892], [0.245, 10.005, 6.203], [4.032, 2.834, 22.804], [5.126, 2.872, 19.173], [7.832, 9.881, 18.993], [1.59, 2.834, 22.865], [8.993, 1.072, 18.707], [2.739, 4.583, 22.439], [9.24, 8.083, 20.85], [1.138, 9.862, 17.372], [0.151, 6.332, 21.34], [9.28, 9.838, 22.801], [7.875, 6.406, 18.947], [5.143, 6.322, 19.178], [0.974, 9.524, 15.168], [5.089, 9.856, 19.143], [5.244, 4.614, 17.217], [9.28, 2.837, 22.803], [6.838, 2.835, 22.858], [2.738, 1.083, 22.438], [6.519, 1.085, 21.04], [7.88, 2.821, 18.906], [7.985, 4.584, 22.432], [3.871, 4.601, 18.694], [1.59, 9.831, 22.864], [0.153, 2.835, 21.335], [9.242, 1.091, 20.847], [1.142, 2.761, 17.399], [3.742, 1.114, 18.67], [5.144, 1.183, 17.228], [1.183, 6.17, 15.316], [2.606, 2.92, 18.799], [2.739, 8.082, 22.441], [2.402, 8.063, 16.947], [1.105, 6.418, 17.518], [5.401, 6.335, 21.33], [6.515, 4.585, 21.041], [7.986, 8.084, 22.433], [7.195, 6.371, 15.365], [6.49, 2.854, 17.392], [3.992, 1.085, 20.853], [10.386, 8.061, 17.302], [6.839, 6.336, 22.856], [4.032, 9.837, 22.81], [8.968, 8.161, 18.754], [3.99, 8.089, 20.854], [3.761, 8.084, 18.673], [7.988, 1.085, 22.43], [1.267, 1.084, 21.049], [0.154, 9.832, 21.334], [10.401, 6.293, 19.204], [9.054, 4.601, 18.787], [2.617, 6.324, 18.864], [5.401, 2.835, 21.332], [10.364, 4.611, 17.176], [7.208, 3.043, 15.403], [10.364, 1.116, 17.181], [1.265, 4.586, 21.053], [1.592, 6.332, 22.871], [4.035, 6.335, 22.807], [10.401, 9.872, 19.129], [6.84, 9.836, 22.858], [2.342, 1.096, 17.079], [2.598, 9.808, 18.82], [9.236, 4.591, 20.848], [3.988, 4.589, 20.851], [9.28, 6.334, 22.812], [10.426, 2.853, 19.134], [1.267, 8.079, 21.052], [6.354, 9.892, 17.445], [5.401, 9.836, 21.335], [6.472, 6.382, 17.441], [7.665, 8.219, 17.147], [6.517, 8.086, 21.042], [7.663, 1.024, 17.085], [1.186, 2.071, 13.579], [2.131, 7.948, 14.894], [10.117, 1.05, 14.088], [7.743, 4.656, 17.247], [9.91, 4.94, 11.619], [7.567, 8.268, 15.176], [7.683, 0.981, 14.492], [6.936, 9.495, 11.261], [5.156, 8.042, 17.242], [6.352, 9.836, 15.332], [1.315, 3.386, 15.102], [8.94, 9.217, 14.206], [4.927, 6.338, 9.955], [4.547, 0.301, 13.214], [3.329, 5.169, 14.276], [8.629, 4.736, 15.168]]}, "structure_after_r2SCAN": {"cell_angstrom": [10.5, 10.5, 28.0], "elements": "O O O O O Si Si O O O O O O O Si O O Si O O O Si Si Si Si O O Si O O O Si O Si O O O O O O O Si O O O Si O Si O O Si Si O O Si O Si O O Si Si O O O Si O Si O O Si O Si O O O O Hf Hf O Hf Hf O O O O O O O O Hf O O Hf Hf O Hf O Hf Hf O O O Hf O Hf Hf O Hf O Hf O O O O Hf O Hf Hf O Hf O Hf O Hf O O O O O O O O O O O O O O O Hf Hf Hf O O O Mg Mg O O O Mg La Mg O O O O Mg Mg O La", "tags": "00010000110000011110000101110100111110010010011010111110110100111001111021121221221111122221212221111121122211212212122211121112221211222121211211111111111111111", "positions_angstrom": [[8.595, 2.858, 5.129], [7.49, 2.323, 7.439], [4.572, 2.184, 7.723], [4.597, 6.533, 12.106], [8.938, 7.068, 8.38], [7.246, 3.088, 6.03], [4.482, 1.883, 6.134], [7.182, 4.684, 6.312], [5.717, 1.801, 12.596], [4.142, 8.278, 10.408], [0.291, 10.341, 7.793], [3.583, 8.041, 5.677], [9.866, 8.601, 6.087], [5.073, 6.066, 6.241], [10.054, 2.414, 5.731], [7.688, 3.353, 11.734], [2.025, 5.873, 12.019], [4.591, 1.782, 9.308], [3.382, 2.377, 10.164], [5.875, 2.416, 5.45], [7.478, 7.368, 6.279], [3.532, 6.531, 6.281], [8.811, 2.454, 8.361], [4.459, 8.211, 12.131], [6.568, 6.095, 6.816], [8.866, 3.707, 9.365], [4.378, 0.179, 9.588], [2.959, 2.716, 11.704], [2.935, 6.519, 7.802], [3.56, 5.141, 9.718], [10.207, 0.818, 5.393], [3.209, 9.513, 6.265], [3.983, 3.943, 12.176], [0.573, 8.887, 10.972], [0.516, 9.556, 12.424], [1.453, 3.241, 11.749], [9.024, 1.147, 9.239], [2.65, 5.409, 5.467], [6.499, 6.269, 8.437], [6.027, 2.222, 9.928], [4.184, 0.282, 5.889], [2.167, 3.931, 6.008], [0.953, 5.516, 9.525], [8.343, 9.506, 7.906], [10.048, 2.59, 7.341], [7.709, 6.871, 9.449], [2.964, 1.503, 12.817], [9.527, 10.202, 8.803], [7.788, 5.693, 10.546], [0.786, 3.398, 5.305], [3.468, 5.39, 12.572], [10.029, 10.203, 13.564], [9.757, 9.398, 10.16], [1.88, 9.398, 10.159], [0.708, 5.764, 11.104], [2.064, 4.099, 7.643], [3.362, 9.436, 9.475], [3.313, 8.794, 13.084], [1.741, 9.798, 5.669], [8.608, 4.324, 10.821], [8.673, 8.107, 7.111], [3.147, 9.31, 7.867], [0.231, 7.33, 11.159], [5.807, 9.03, 12.521], [1.779, 5.311, 14.896], [3.262, 2.797, 5.604], [2.335, 5.307, 8.713], [7.085, 8.089, 10.217], [7.751, 0.763, 11.526], [6.741, 1.974, 11.375], [2.021, 5.229, 16.528], [0.245, 10.005, 6.203], [3.602, 3.484, 22.274], [4.708, 3.515, 18.648], [7.401, 10.506, 18.467], [1.16, 3.483, 22.334], [8.563, 1.717, 18.19], [2.309, 5.232, 21.908], [8.81, 8.732, 20.32], [0.712, 10.464, 16.912], [-0.279, 6.982, 20.81], [8.85, 10.487, 22.27], [7.429, 7.064, 18.405], [4.706, 6.974, 18.642], [0.528, 9.979, 14.83], [4.667, 10.493, 18.624], [4.79, 5.245, 16.707], [8.85, 3.487, 22.272], [6.408, 3.484, 22.327], [2.308, 1.732, 21.908], [6.089, 1.735, 20.509], [7.448, 3.47, 18.36], [7.555, 5.234, 21.901], [3.432, 5.219, 18.201], [1.16, 10.481, 22.333], [-0.277, 3.484, 20.804], [8.812, 1.74, 20.316], [0.723, 3.376, 16.928], [3.321, 1.736, 18.155], [4.716, 1.822, 16.716], [0.958, 6.724, 14.782], [2.182, 3.5, 18.334], [2.309, 8.731, 21.91], [1.996, 8.666, 16.491], [0.694, 7.037, 17.023], [4.971, 6.985, 20.8], [6.085, 5.235, 20.51], [7.556, 8.733, 21.902], [6.568, 6.961, 14.826], [6.044, 3.507, 16.871], [3.562, 1.735, 20.322], [9.963, 8.664, 16.814], [6.409, 6.985, 22.325], [3.602, 10.487, 22.279], [8.516, 8.79, 18.208], [3.56, 8.738, 20.323], [3.339, 8.707, 18.165], [7.558, 1.735, 21.899], [0.837, 1.733, 20.518], [-0.276, 10.482, 20.803], [9.967, 6.91, 18.68], [8.615, 5.255, 18.246], [2.181, 6.954, 18.39], [4.971, 3.484, 20.801], [9.902, 5.266, 16.618], [6.86, 3.658, 14.895], [9.902, 1.746, 16.618], [0.835, 5.235, 20.522], [1.162, 6.982, 22.34], [3.605, 6.985, 22.276], [9.961, 10.525, 18.605], [6.41, 10.485, 22.328], [1.899, 1.702, 16.564], [2.177, 10.436, 18.334], [8.807, 5.24, 20.317], [3.558, 5.238, 20.32], [8.85, 6.984, 22.281], [9.982, 3.493, 18.605], [0.837, 8.728, 20.521], [5.929, 10.515, 16.952], [4.971, 10.485, 20.804], [6.011, 7.022, 16.91], [7.245, 8.863, 16.532], [6.087, 8.735, 20.511], [7.23, 1.657, 16.592], [1.035, 2.338, 13.418], [1.889, 8.535, 14.423], [9.882, 1.305, 13.467], [7.282, 5.318, 16.722], [9.911, 4.893, 11.627], [6.853, 8.85, 14.481], [7.576, 1.616, 14.207], [7.564, 9.37, 11.615], [4.723, 8.702, 16.704], [5.906, 10.543, 14.848], [0.958, 3.902, 14.708], [8.537, 9.471, 13.501], [4.92, 6.414, 9.94], [4.553, 0.437, 13.353], [3.221, 5.452, 14.176], [8.15, 5.467, 14.629]]}, "run_times": ["melt and quench of 2 cells with the learned potential PET-MAD, 64 runs (161 atoms): 1,964 to 5,217 s each on 4 vCPUs (AMD EPYC, Intel Xeon).", "r²SCAN relaxation, 127 runs (161 atoms): 102 to 968 s each on 16 vCPUs (AMD EPYC, Intel Xeon).", "HSE06 single point, 4 runs (161 atoms): 380 to 702 s each on 16 vCPUs (AMD EPYC, Intel Xeon)."]}